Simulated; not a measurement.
{"formula": "CuBF4", "space_group": "P2_1/c", "property": "phonon spectrum", "method": {"name": "harmonic phonons by finite displacements in r²SCAN", "program": "The DFT code for the forces and phonopy 4.13 for the interpolation, with our own scripts for the force constants and sums", "known_error": "In our tests of r²SCAN on insulators without moments, the highest optical frequency at Γ, without any longitudinal shift, was typically 1.3% from the measured one (91 crystals) and the entropy at 298 K 1.2% (62), with nine in ten within about 6 and 4%, but one soft polar mode was 30% too low."}, "notes": ["The force constants are from frozen waves at 8 distinct wavevectors, on a superlattice that is at least 9 Å across.", "The LO–TO splitting is from Born charges and ε∞ found by perturbation theory with r²SCAN.", "The optical frequencies at Γ are without the shift of the longitudinal modes.", "The sums over the modes are given whether or not the crystal survives to each temperature, and leave out anharmonicity and thermal expansion.", "An instability between the calculated wavevectors could be missed, as could a weak one to a uniform strain.", "The Debye temperature is that of a Debye spectrum with the same mean frequency, and can lie far from the usual one, which rests on the sound waves.", "The dispersion's lines are in the reciprocal axes of the conventional cell, and run from Γ up to the wave that doubles the primitive cell. A point with * is interpolated, which is least sure for the lowest branches, and can make a real mode imaginary. At ζ = 0 the longitudinal modes have their shift for that direction. On a superlattice under 10 Å across, a low mode with * can be off by half or more, as one was in our test of HfVGe. Here the interpolation may well make the lowest modes too soft.", "Wavevectors q are in the reciprocal axes of the conventional cell.", "The remaining notes are on the crystal's structure and ground state.", "r²SCAN puts Cu's and Ag's filled d levels too high, so such a compound's gap is typically 1 to 2 eV too narrow, and can close."], "caution": "Some of these results are doubtful; see the notes after them.", "values": {"has_imaginary_modes": false, "highest_frequency_cm-1": 1224, "optical_frequencies_at_gamma_cm-1": [39, 48, 53, 56, 62, 72, 74, 78, 82, 90, 95, 95, 100, 100, 103, 110, 117, 120, 125, 129, 130, 130, 140, 149, 153, 182, 194, 204, 225, 257, 259, 287, 289, 341, 343, 348, 350, 380, 386, 405, 409, 508, 510, 512, 512, 524, 527, 529, 534, 547, 547, 548, 549, 764, 772, 773, 774, 901, 910, 924, 999, 1012, 1022, 1039, 1111, 1129, 1135, 1142, 1146], "highest_longitudinal_frequency_at_gamma_cm-1": 1224, "frequencies_at_zone_boundary_cm-1": {"q = (0, 1/2, 0)": [29, 29, 31, 31, 45, 45, 60, 60, 74, 74, 83, 83, 89, 89, 99, 99, 106, 106, 115, 115, 123, 123, 124, 124, 139, 139, 150, 150, 188, 188, 213, 213, 270, 270, 282, 282, 342, 342, 348, 348, 396, 396, 400, 400, 510, 510, 511, 511, 529, 529, 530, 530, 546, 546, 549, 549, 768, 768, 773, 773, 906, 906, 996, 996, 1018, 1018, 1107, 1107, 1131, 1131, 1144, 1144], "q = (0, 0, 1/2)": [31, 31, 40, 40, 49, 49, 70, 70, 80, 80, 83, 83, 93, 93, 100, 100, 104, 104, 114, 114, 117, 117, 127, 127, 132, 132, 160, 160, 189, 189, 212, 212, 258, 258, 287, 287, 346, 346, 346, 346, 383, 383, 408, 408, 510, 510, 513, 513, 523, 523, 534, 534, 546, 546, 550, 550, 768, 768, 774, 774, 913, 913, 945, 945, 1051, 1051, 1063, 1063, 1141, 1141, 1168, 1168], "q = (0, 1/2, 1/2)": [35, 35, 42, 42, 52, 52, 64, 64, 83, 83, 88, 88, 93, 93, 96, 96, 108, 108, 110, 110, 118, 118, 125, 125, 133, 133, 156, 156, 196, 196, 200, 200, 274, 274, 274, 274, 345, 345, 347, 347, 395, 395, 398, 398, 510, 510, 512, 512, 526, 526, 534, 534, 545, 545, 548, 548, 771, 771, 772, 772, 913, 913, 950, 950, 1054, 1054, 1060, 1060, 1142, 1142, 1167, 1167], "q = (1/2, 1/2, 0)": [35, 35, 48, 48, 57, 57, 62, 62, 70, 70, 85, 85, 92, 92, 98, 98, 106, 106, 119, 119, 123, 123, 127, 127, 138, 138, 149, 149, 181, 181, 203, 203, 274, 274, 278, 278, 345, 345, 350, 350, 395, 395, 400, 400, 508, 508, 508, 508, 532, 532, 536, 536, 546, 546, 548, 548, 768, 768, 770, 770, 906, 906, 949, 949, 1026, 1026, 1058, 1058, 1150, 1150, 1199, 1199], "q = (1/2, 0, 0)": [41, 49, 53, 54, 58, 60, 62, 70, 71, 75, 79, 80, 81, 88, 92, 99, 104, 117, 118, 118, 118, 124, 129, 130, 132, 138, 149, 153, 159, 184, 195, 217, 261, 263, 290, 298, 343, 346, 348, 353, 383, 391, 404, 408, 507, 508, 508, 508, 530, 532, 536, 541, 545, 546, 547, 547, 763, 767, 772, 772, 897, 914, 941, 956, 1028, 1030, 1047, 1063, 1150, 1160, 1174, 1216], "q = (1/2, 1/2, 1/2)": [44, 44, 46, 46, 62, 62, 73, 73, 73, 73, 86, 86, 95, 95, 105, 105, 112, 112, 115, 115, 116, 116, 124, 124, 132, 132, 156, 156, 188, 188, 193, 193, 274, 274, 276, 276, 345, 345, 348, 348, 397, 397, 397, 397, 508, 508, 508, 508, 528, 528, 541, 541, 545, 545, 549, 549, 768, 768, 770, 770, 927, 927, 927, 927, 1038, 1038, 1062, 1062, 1169, 1169, 1174, 1174], "q = (1/2, 0, 1/2)": [48, 48, 57, 57, 68, 68, 72, 72, 76, 76, 82, 82, 93, 93, 99, 99, 108, 108, 112, 112, 117, 117, 129, 129, 130, 130, 157, 157, 174, 174, 202, 202, 262, 262, 293, 293, 345, 345, 348, 348, 386, 386, 406, 406, 508, 508, 509, 509, 528, 528, 542, 542, 544, 544, 550, 550, 766, 766, 772, 772, 915, 915, 937, 937, 1037, 1037, 1063, 1063, 1163, 1163, 1180, 1180]}, "dispersion_cm-1": {"(ζ, 0, 0)": {"ζ = 0": [0, 0, 0, 39, 48, 53, 56, 62, 72, 74, 78, 90, 95, 95, 95, 100, 103, 104, 111, 117, 120, 125, 129, 131, 131, 140, 149, 153, 182, 198, 204, 225, 257, 259, 287, 297, 341, 343, 348, 350, 380, 386, 405, 409, 508, 510, 512, 512, 524, 527, 529, 534, 547, 548, 549, 553, 764, 772, 774, 774, 901, 911, 924, 999, 1012, 1022, 1039, 1111, 1135, 1142, 1146, 1223], "ζ = 1/4*": [28, 38, 41, 44, 56, 57, 58, 60, 69, 77, 81, 83, 88, 89, 95, 97, 110, 112, 114, 118, 119, 124, 126, 130, 132, 139, 151, 151, 175, 188, 207, 211, 260, 262, 287, 298, 343, 344, 348, 352, 381, 388, 404, 409, 508, 508, 509, 510, 526, 528, 533, 535, 546, 547, 549, 550, 763, 770, 773, 774, 899, 911, 930, 983, 1021, 1026, 1045, 1078, 1145, 1155, 1158, 1220], "ζ = 1/2": [41, 49, 53, 54, 58, 60, 62, 70, 71, 75, 79, 80, 81, 88, 92, 99, 104, 117, 118, 118, 118, 124, 129, 130, 132, 138, 149, 153, 159, 184, 195, 217, 261, 263, 290, 298, 343, 346, 348, 353, 383, 391, 404, 408, 507, 508, 508, 508, 530, 532, 536, 541, 545, 546, 547, 547, 763, 767, 772, 772, 897, 914, 941, 956, 1028, 1030, 1047, 1063, 1150, 1160, 1174, 1216]}, "(0, ζ, 0)": {"ζ = 0": [0, 0, 0, 42, 48, 53, 57, 62, 72, 74, 78, 82, 93, 95, 95, 100, 103, 110, 112, 117, 120, 125, 129, 130, 131, 140, 149, 153, 183, 194, 204, 225, 259, 273, 287, 289, 341, 343, 348, 350, 380, 386, 409, 410, 508, 511, 512, 512, 524, 527, 529, 534, 547, 547, 549, 549, 764, 772, 773, 774, 901, 910, 996, 999, 1012, 1022, 1103, 1111, 1129, 1135, 1142, 1146], "ζ = 1/4*": [15, 18, 26, 37, 44, 48, 59, 65, 69, 75, 79, 84, 92, 93, 96, 102, 103, 111, 111, 117, 121, 124, 127, 127, 134, 143, 147, 152, 184, 192, 206, 221, 262, 275, 281, 288, 341, 342, 348, 349, 385, 391, 405, 408, 509, 511, 511, 512, 526, 528, 529, 533, 546, 547, 548, 549, 765, 771, 772, 774, 903, 908, 996, 998, 1014, 1021, 1104, 1110, 1130, 1134, 1143, 1145], "ζ = 1/2": [29, 29, 31, 31, 45, 45, 60, 60, 74, 74, 83, 83, 89, 89, 99, 99, 106, 106, 115, 115, 123, 123, 124, 124, 139, 139, 150, 150, 188, 188, 213, 213, 270, 270, 282, 282, 342, 342, 348, 348, 396, 396, 400, 400, 510, 510, 511, 511, 529, 529, 530, 530, 546, 546, 549, 549, 768, 768, 773, 773, 906, 906, 996, 996, 1018, 1018, 1107, 1107, 1131, 1131, 1144, 1144]}, "(0, 0, ζ)": {"ζ = 0": [0, 0, 0, 39, 48, 53, 56, 62, 74, 74, 78, 88, 90, 95, 95, 100, 102, 103, 117, 120, 125, 129, 129, 131, 140, 140, 149, 153, 182, 201, 204, 225, 257, 259, 287, 289, 341, 343, 348, 350, 382, 386, 405, 409, 508, 510, 512, 514, 524, 527, 529, 534, 547, 548, 549, 549, 764, 772, 774, 775, 901, 924, 928, 999, 1022, 1039, 1052, 1111, 1135, 1142, 1146, 1179], "ζ = 1/4*": [16, 21, 41, 42, 45, 54, 57, 61, 72, 83, 85, 90, 90, 93, 98, 99, 99, 106, 114, 115, 118, 122, 128, 132, 138, 139, 152, 159, 183, 197, 205, 221, 257, 258, 287, 288, 343, 344, 347, 349, 382, 385, 406, 409, 509, 510, 513, 514, 522, 527, 530, 535, 545, 547, 550, 550, 765, 770, 774, 775, 904, 920, 930, 978, 1036, 1046, 1052, 1092, 1137, 1143, 1154, 1177], "ζ = 1/2": [31, 31, 40, 40, 49, 49, 70, 70, 80, 80, 83, 83, 93, 93, 100, 100, 104, 104, 114, 114, 117, 117, 127, 127, 132, 132, 160, 160, 189, 189, 212, 212, 258, 258, 287, 287, 346, 346, 346, 346, 383, 383, 408, 408, 510, 510, 513, 513, 523, 523, 534, 534, 546, 546, 550, 550, 768, 768, 774, 774, 913, 913, 945, 945, 1051, 1051, 1063, 1063, 1141, 1141, 1168, 1168]}}, "density_of_states": {"bin_width_cm-1": 100, "percent_of_modes": [21, 21, 8, 9, 2, 17, 0, 6, 0, 5, 5, 5, 0]}, "mean_frequency_cm-1": 409, "mean_frequency_by_element_cm-1": {"Cu": 131, "B": 892, "F": 358}, "debye_temperature_of_the_mean_frequency_K": 785, "widest_gap_cm-1": 210, "branch_groups": [{"branches": 32, "range_cm-1": [0, 225], "kinetic_energy_percent": {"F": 65, "Cu": 31}}, {"branches": 4, "range_cm-1": [257, 298], "kinetic_energy_percent": {"F": 54, "Cu": 44}}, {"branches": 4, "range_cm-1": [341, 353], "kinetic_energy_percent": {"F": 99}}, {"branches": 4, "range_cm-1": [380, 410], "kinetic_energy_percent": {"F": 94}}, {"branches": 4, "range_cm-1": [507, 514], "kinetic_energy_percent": {"F": 91}}, {"branches": 8, "range_cm-1": [522, 553], "kinetic_energy_percent": {"F": 91}}, {"branches": 4, "range_cm-1": [763, 778], "kinetic_energy_percent": {"F": 96}}, {"branches": 4, "range_cm-1": [897, 999], "kinetic_energy_percent": {"B": 82, "F": 18}}, {"branches": 4, "range_cm-1": [1012, 1111], "kinetic_energy_percent": {"B": 77, "F": 23}}, {"branches": 4, "range_cm-1": [1129, 1224], "kinetic_energy_percent": {"B": 79, "F": 21}}], "zero_point_energy_meV_per_atom": 76.1, "vibrational_free_energy_meV_per_atom": {"50 K": 75, "100 K": 72, "200 K": 58, "298 K": 37, "600 K": -62, "1000 K": -247}, "vibrational_entropy_J_per_K_mol_atoms": {"50 K": 3.6, "100 K": 9.1, "200 K": 17.6, "298 K": 24.1, "600 K": 38.2, "1000 K": 50.0}, "isochoric_heat_capacity_J_per_K_mol_atoms": {"50 K": 5.8, "100 K": 9.9, "200 K": 14.8, "298 K": 17.8, "600 K": 22.2, "1000 K": 23.8}, "isochoric_specific_heat_at_298_K_J_per_g_K": 0.711, "mean_on_site_force_constant_N_per_m": {"Cu": 104, "B": 577, "F": 226}, "rms_displacement_along_one_axis_at_298_K_Å": null, "rms_displacement_along_one_axis_at_0_K_Å": null, "rms_displacement_by_axis_at_298_K_Å": null}, "structure": {"cell": {"a": 4.737, "b": 9.16, "c": 7.299, "beta": 115.96}, "sites": [["Cu", "4e", 0.0208, 0.0301, 0.1761], ["B", "4e", 0.3198, 0.1755, 0.6499], ["F", "4e", 0.0534, 0.1483, 0.4729], ["F", "4e", 0.3044, 0.0986, 0.8166], ["F", "4e", 0.3365, 0.1727, 0.1971], ["F", "4e", 0.4085, 0.6364, 0.8626]], "relaxed_in": "r²SCAN", "starting_structure": "a calculated one from the Alexandria database"}, "ground_state": {"method": "r²SCAN", "program": "dft", "energy_above_hull_meV_per_atom": 70, "magnetic_order": "none"}, "notes_on_the_results": {"notes": ["No mode is imaginary at the wavevectors that were calculated. Between them the interpolation dips to 10i cm⁻¹ in a few modes, which is probably its own error. Calculated directly at q = (1/8, 0, −1/4), where it gave 10i, the lowest mode is 20 cm⁻¹.", "The zone's boundary is listed only where a wave doubles the cell. The softest mode there has 55% of its kinetic energy on F and 39% on Cu. F moves furthest.", "The displacements are unsettled and may be far off, and the sums at 50 to 200 K are less sure than the rest, since they rest on the longest waves, which the interpolation makes too soft."]}, "run_times": {"this_property": ["r²SCAN single point, 183 runs: from 7 s (24 atoms, 96 k-points) to 5.4 min (192 atoms, 12 k-points) on 16 vCPUs, summing to 2.1 h.", "r²SCAN DFPT permittivity and Born charges with their ground state (24 atoms, 48 k-points, further k-points of its own for the field's response): 47 s on 16 vCPUs (Intel Xeon).", "phonopy, phonon spectrum and thermal properties from given force constants (24 atoms): 10 s on 4 vCPUs (AMD EPYC).", "phonopy, phonon density of states from given force constants (24 atoms): 5 s on 4 vCPUs (AMD EPYC).", "phonopy, phonon dispersion from given force constants (24 atoms): 3 s on 4 vCPUs (AMD EPYC).", "Together these used 33 vCPU-hours."]}}